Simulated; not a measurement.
{"capacitor": "A film of tetragonal (P4mm) PbTiO₃ (001), 21 cation planes thick, ending in PbO, at the polar bulk's lattice, between Pt(001) electrodes", "model": "It's a periodic stack at 0 K, which starts as one domain with abrupt, coherent interfaces, though the search may move their outermost anions. One slab of the electrode joins the film's top to the next image's bottom, which shorts the capacitor. The cell's area is 15.0 Å², each plane has 1 of the film's cations, and the electrodes are strained onto it. All but three planes at each face of the film move sideways as one, so in its middle the octahedra can't tilt, nor the film polarise in its plane. Each electrode is centred on the fourfold axis of a simple perovskite's cell, and the stack is held to whatever symmetry it has.", "method": "Plane-wave PAW DFT in VASP 6.6.1 at 520 eV, with 6 irreducible k-points, Gaussian smearing of 0.15 eV and no spin. For each face the learned potential PET-MAD proposed structures, from the registries that keep a simple perovskite's fourfold axis, at one orientation of the electrode. The whole stack's atoms and its third cell vector were then relaxed in r²SCAN+rVV10, with PET-MAD proposing the steps. Every other method is a single point on that structure. A barrier is the distance from the Fermi level to the film's band edge, extrapolated to its outermost cations along the straight line of the electrostatic potential at its middle's atoms, whose slope is the field. In a polar (001) fluorite that line is fitted with a tail from each face, which falls to 31% a plane, so its field is the one that the middle would have without the faces' distortions. r²SCAN+rVV10's edges are those of a crystal that repeats the film's middle, on a Γ-centred mesh and without spin–orbit coupling. Each other method's edges are those, moved by its difference from r²SCAN+rVV10 in the bulk. r²SCAN+rVV10, PBEsol, LDA and RPBE, whose gaps are too small, are each self-consistent in the whole stack, as is TASK, whose gap is wider. The values with HSE06's edges keep r²SCAN+rVV10's potential and Fermi level in the stack. HSE06's shift of the bulk's edges is calculated with the PAW file Pb_d, and everything else with Pb_d_GW. The polarisation is the Berry phase of the crystal that repeats the middle, and the displacement field adds the electrons' response to the film's field, by PBEsol's optical permittivity. A layer's offset is null where it lacks a fifth or more of the bulk's anions. A contact is a pair within 1.2 times the sum of its covalent radii, and isn't a bond where anions lie between two metals.", "known_errors": "These ideal interfaces miss our marks against measured ones, which are rough, oxidised and full of defects. Our 52 barriers with HSE06's edges are a mean of 0.6 eV (28%) off, counting three that we couldn't calculate as wholly wrong, and their changes between electrodes 0.47 eV (94%), with 71% of signs right. In GaN the Fermi level always came out too near the valence band, by up to 1.2 eV. In our own tests, HSE06 in the whole stack differed from its edges alone by a mean of 0.15 eV, and by up to 0.7 (25%). An electrode twice as thick moved two stacks' barriers by up to 0.07 eV (3%), and Quantum ESPRESSO matched VASP's PBEsol barriers to a mean of 0.01 eV (under 1%). The barriers' changes on switching also miss our mark. Eight are a mean of 0.7 eV (130%) from measured ones, which is worse than guessing no change. SrRuO₃'s screening length on BaTiO₃ is 2.1 and 3.4 times two measured ones. An electrode twice as thick moved two stacks' changes by 0.05 eV (14 and 10%). Faces of nearly the same energy can have very different barriers, and the search can miss a lower one. Between HfO₂, Hf₀.₅Zr₀.₅O₂ and ZrO₂ on one electrode, beyond the usual shift between those films, 30% of the barriers differed by over 0.25 eV (14% of their mean), and the worst by 2.5 eV, which can reverse the change on switching. So such a difference may come from the face that was found, and not from the film or electrode.", "numerical_checks": "The relaxation took 9 DFT points, and left a largest force of 0.028 eV/Å. A single point with spin ended with no moment over 0.05 µB. A finer k-mesh moves PBEsol's barriers by up to 0.043 eV (2.5% of its gap), and the voltage across the film from -0.311 to -0.324 V (by 4%).", "the_film's_bulk": {"lattice": "stress-free", "atoms_in_its_cell": 5, "that_cell's_r²SCAN+rVV10_edges_A": [3.879, 3.879, 4.179], "angles_deg": [90.0, 90.0, 90.0], "gaps_eV": {"r²SCAN+rVV10": 2.04, "PBEsol": 1.7, "LDA": 1.64, "RPBE": 1.78, "TASK": 2.55, "HSE06": 2.94}, "the_polar_phase's_r²SCAN+rVV10_polarisation_across_the_film_uC_per_cm2": 91.8, "its_PBEsol_optical_permittivity": 6.77}, "the_electrodes": {"crystal": "fcc Pt", "face": "Pt(001)", "r²SCAN+rVV10_bulk_a_b_c_A": [3.935, 3.935, 3.935], "principal_strains_to_fit_the_film_percent": [-1.4, -1.4], "atomic_planes": 5, "atoms_in_its_first_plane": {"Pt": 2}}, "on_switching": {"about": "The downward state is the upward one inverted. Each electrode keeps one registry in both polarities, but its bonding can change. The effective screening length is ε₀ times the barrier's change over the displacement field's, and is negative where that bonding outweighs the imperfect screening.", "either_electrode": {"electron_barrier_with_the_polarisation_pointing_away_less_towards_it_eV": {"r²SCAN+rVV10": 0.34, "PBEsol": 0.31, "LDA": 0.33, "RPBE": 0.33, "TASK": 0.44, "the_methods_agree_in_sign": "yes", "PBEsol_on_a_finer_k-mesh": 0.32}, "r²SCAN+rVV10_effective_screening_length_A": 0.017}}, "polarised_upwards": {"outcome": "It stays polar, with 97% of the bulk's polarisation across its middle.", "between_the_outermost_cation_planes_A": 41.69, "barriers_at_the_bottom_and_top_eV": {"HSE06's edges on r²SCAN+rVV10's line-up": {"for_electrons": [1.79, 1.45], "for_holes": [1.15, 1.49]}, "r²SCAN+rVV10": {"for_electrons": [1.26, 0.92], "for_holes": [0.77, 1.11]}, "PBEsol": {"for_electrons": [1.05, 0.74], "for_holes": [0.64, 0.95]}, "LDA": {"for_electrons": [1.0, 0.67], "for_holes": [0.63, 0.96]}, "RPBE": {"for_electrons": [1.09, 0.76], "for_holes": [0.68, 1.01]}, "TASK": {"for_electrons": [1.55, 1.11], "for_holes": [0.99, 1.43]}, "PBEsol_on_a_finer_k-mesh": {"for_electrons": [1.09, 0.77], "for_holes": [0.6, 0.92]}}, "upward_field_in_the_film_MV_per_cm": {"r²SCAN+rVV10": -0.8, "PBEsol": -0.7, "LDA": -0.8, "RPBE": -0.8, "TASK": -1.1}, "r²SCAN+rVV10_in_the_middle": {"upward_polarisation_of_its_structure_at_no_field_uC_per_cm2": 89.3, "upward_displacement_field_uC_per_cm2": 88.8, "strain_across_the_film_percent": -0.3}, "r²SCAN+rVV10_cation_planes_from_the_bottom": {"height_A": [0.0, 1.92, 4.15, 6.09, 8.31, 10.25, 12.48, 14.42, 16.65, 18.59, 20.82, 22.75, 24.98, 26.92, 29.15, 31.09, 33.31, 35.25, 37.48, 39.43, 41.69], "cations'_offset_above_their_layer's_anions_A": [0.47, 0.32, 0.45, 0.33, 0.45, 0.33, 0.46, 0.33, 0.45, 0.33, 0.45, 0.33, 0.45, 0.33, 0.45, 0.33, 0.45, 0.33, 0.46, 0.33, 0.48], "that_offset_in_the_bulk_A": [0.47, 0.34, 0.47, 0.34, 0.47, 0.34, 0.47, 0.34, 0.47, 0.34, 0.47, 0.34, 0.47, 0.34, 0.47, 0.34, 0.47, 0.34, 0.47, 0.34, 0.47], "states_at_the_Fermi_level_per_eV_and_cation": [0.13, 0.033, 0.0047, 0.0012, 0.00014, 4.3e-05, 7.7e-06, 2.2e-06, 5.4e-07, 1.4e-07, 6.3e-08, 8.7e-08, 2e-07, 1.3e-06, 2.6e-06, 2.3e-05, 4.3e-05, 0.0005, 0.0015, 0.0099, 0.066], "cations'_mean_Bader_charge_e": [1.43, 2.28, 1.43, 2.29, 1.43, 2.29, 1.43, 2.29, 1.43, 2.29, 1.43, 2.29, 1.43, 2.29, 1.43, 2.29, 1.43, 2.29, 1.43, 2.29, 1.16]}, "r²SCAN+rVV10_interfaces": {"bottom": {"outermost_cations_to_the_electrode's_first_plane_A": 2.61, "that_plane's_buckling_A": 0.3, "outermost_non-metals'_heights_beyond_those_cations_A": {"O": [0.47]}, "contacts_from_the_film_to_the_electrode": [{"pair": "O–Pt", "per_nm2": 6.6, "shortest_and_mean_A": [1.98, 1.98]}, {"pair": "Pb–Pt", "per_nm2": 6.6, "shortest_and_mean_A": [2.75, 2.75]}], "Bader_charge_of_the_electrode's_nearer_half_e_per_nm2": 0.87, "outermost_non-metals'_mean_Bader_charges_e": {"O": -1.06}, "search": "Of 4 structures relaxed on PET-MAD, no other was distinct and low enough to try in DFT."}, "top": {"outermost_cations_to_the_electrode's_first_plane_A": 2.68, "that_plane's_buckling_A": 0.05, "outermost_non-metals'_heights_beyond_those_cations_A": {"O": [-0.48]}, "contacts_from_the_film_to_the_electrode": [{"pair": "Pb–Pt", "per_nm2": 6.6, "shortest_and_mean_A": [2.66, 2.66]}], "Bader_charge_of_the_electrode's_nearer_half_e_per_nm2": -2.1, "outermost_non-metals'_mean_Bader_charges_e": {"O": -1.16}, "search": "Of 4 structures relaxed on PET-MAD, no other was distinct and low enough to try in DFT."}}, "r²SCAN+rVV10_structure": {"formula": "Pb11O31Ti10Pt10", "cell_A": [[3.879, 0.0, 0.0], [0.0, 3.879, 0.0], [0.0, 0.0, 55.037]], "atoms_x_y_z_A": "Pt 1.94 0.00 -4.65; Pt 0.00 1.94 -4.65; Pt 0.00 0.00 -2.75; Pt 1.94 1.94 -2.46; O 1.94 1.94 -0.47; Pb 0.00 0.00 0.00; O 1.94 0.00 1.61; O 0.00 1.94 1.61; Ti 1.94 1.94 1.92; O 1.94 1.94 3.70; Pb 0.00 0.00 4.15; O 1.94 0.00 5.76; O 0.00 1.94 5.76; Ti 1.94 1.94 6.09; O 1.94 1.94 7.86; Pb 0.00 0.00 8.31; O 1.94 0.00 9.92; O 0.00 1.94 9.92; Ti 1.94 1.94 10.25; O 1.94 1.94 12.03; Pb 0.00 0.00 12.48; O 1.94 0.00 14.09; O 0.00 1.94 14.09; Ti 1.94 1.94 14.42; O 1.94 1.94 16.20; Pb 0.00 0.00 16.65; O 1.94 0.00 18.26; O 0.00 1.94 18.26; Ti 1.94 1.94 18.59; O 1.94 1.94 20.36; Pb 0.00 0.00 20.82; O 1.94 0.00 22.42; O 0.00 1.94 22.42; Ti 1.94 1.94 22.75; O 1.94 1.94 24.53; Pb 0.00 0.00 24.98; O 1.94 0.00 26.59; O 0.00 1.94 26.59; Ti 1.94 1.94 26.92; O 1.94 1.94 28.70; Pb 0.00 0.00 29.15; O 1.94 0.00 30.76; O 0.00 1.94 30.76; Ti 1.94 1.94 31.09; O 1.94 1.94 32.86; Pb 0.00 0.00 33.31; O 1.94 0.00 34.92; O 0.00 1.94 34.92; Ti 1.94 1.94 35.25; O 1.94 1.94 37.02; Pb 0.00 0.00 37.48; O 1.94 0.00 39.09; O 0.00 1.94 39.09; Ti 1.94 1.94 39.43; O 1.94 1.94 41.21; Pb 0.00 0.00 41.69; Pt 0.00 0.00 44.35; Pt 1.94 1.94 44.40; Pt 1.94 0.00 46.37; Pt 0.00 1.94 46.37; Pt 1.94 1.94 48.34; Pt 0.00 0.00 48.42"}}, "run_times": ["r²SCAN+rVV10 relaxation of the film's bulk crystal in VASP (5 atoms): 538 s on 32 vCPUs (AMD EPYC).", "r²SCAN+rVV10, PBEsol, LDA, RPBE, TASK band edges of the film's bulk crystal in VASP (5 atoms): 48 s on 32 vCPUs (AMD EPYC).", "r²SCAN+rVV10, HSE06 band edges of the film's bulk crystal in VASP (5 atoms): 689 s on 32 vCPUs (AMD EPYC).", "r²SCAN+rVV10 Berry phases and PBEsol optical permittivity of the film's bulk crystal in VASP (5 atoms): 880 s on 32 vCPUs (AMD EPYC).", "r²SCAN+rVV10 relaxation of an electrode's bulk crystal in VASP (4 atoms): 309 s on 16 vCPUs (AMD EPYC).", "search for an interface's structure with the learned potential PET-MAD, 2 runs (27 atoms): 49 to 50 s each on 8 vCPUs (Intel Xeon).", "first relaxation of a capacitor with the learned potential PET-MAD (62 atoms): 17 s on 8 vCPUs (Intel Xeon).", "r²SCAN+rVV10 relaxation of a capacitor in VASP, with steps from PET-MAD (62 atoms): 3,230 s on 32 vCPUs (Intel Xeon).", "r²SCAN+rVV10 single point of a capacitor in VASP, with Bader charges by critic2 (62 atoms): 717 s on 32 vCPUs (Intel Xeon).", "PBEsol, LDA, RPBE single points of a capacitor in VASP (62 atoms): 550 s on 32 vCPUs (Intel Xeon).", "PBEsol single point of a capacitor in VASP (62 atoms): 970 s on 32 vCPUs (AMD EPYC).", "r²SCAN+rVV10 single point of a capacitor with spin in VASP (62 atoms): 1,788 s on 32 vCPUs (AMD EPYC).", "TASK single point of a capacitor in VASP (62 atoms): 434 s on 32 vCPUs (AMD EPYC).", "r²SCAN+rVV10 band edges and Berry phase of a crystal that repeats the film's middle in VASP (5 atoms): 186 s on 32 vCPUs (AMD EPYC)."]}